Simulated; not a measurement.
{"formula": "Pb2ZnO2I2", "space_group": "C2/m", "property": "refractive index and optical absorption", "method": {"name": "r²SCAN+rVV10 by independent particles, moved to HSE06's gap, without excitons, local fields, phonons or spin–orbit coupling", "program": "dft", "known_error": "In our tests on 54 crystals with direct gaps over 1.2 eV, it missed the refractive index measured below the gap by 3% on average, while Abbe numbers were about a quarter too high, and absorption near the edge was often only half the measured."}, "notes": ["Local fields would lower the index and the absorption most for light polarised perpendicular to its layers. In our tests on four layered semiconductors, that index less the one within the layers was 0.2 to 0.6 too high, so a large birefringence may be half the real one, and a small one many times too small or of the wrong sign. If p, d or f levels of Pb and I form a band edge, spin–orbit coupling mixes them, which can brighten a weak or forbidden transition, though not one that parity forbids, and can shrink the spread between polarisations.", "The onsets share the error of HSE06's gap. In our tests on ten halides of Tl or Pb, HSE06 without spin–orbit coupling missed the measured gap by 0.3 eV on average, either way.", "In our tests on five halides of Tl or Pb, HSE06's gap with the coupling was 0.4 to 1.0 eV narrower than the measured one.", "Coordinates of k are in the reciprocal axes of the conventional cell.", "The remaining notes are on the crystal's structure and ground state.", "The gap in r²SCAN+rVV10 is typically 20 to 30% too narrow, by our tests.", "With spin–orbit coupling a gap in r²SCAN+rVV10 is usually too narrow, so it needn't be nearer the real one than the gap without."], "caution": "Some of these results are doubtful; see the notes after them.", "structure": {"cell": {"a": 11.802, "b": 4.025, "c": 8.26, "beta": 121.63}, "sites": [["Pb", "4i", 0.196, 0, 0.786], ["Zn", "2a", 0, 0, 0], ["O", "4i", 0.1768, 0, 0.055], ["I", "4i", 0.4316, 0, 0.68]], "relaxed_in": "r²SCAN+rVV10", "starting_structure": "a calculated one from the Alexandria database"}, "values": {"refractive_index_at_long_wavelengths": 2.47, "electronic_permittivity": 6.11, "refractive_index_at_589_nm": 2.63, "refractive_index_at_589_nm_by_polarisation": {"nearly perpendicular to the ab plane": 2.49, "along b": 2.59, "at 8° from a": 2.78}, "birefringence_at_long_wavelengths": 0.23, "birefringence_at_589_nm": 0.293, "abbe_number": 12, "onset_of_direct_absorption_at_1_per_μm_eV": 3.26, "onset_above_band_gap_eV": 0.13, "onset_of_direct_absorption_at_10_per_μm_eV": 3.78, "direct_absorption_at_589_nm_per_μm": 0, "efficiency_of_an_ideal_solar_cell_0.5_μm_thick_by_direct_absorption_percent": 2.4}, "ground_state": {"method": "r²SCAN+rVV10", "program": "dft", "energy_above_hull_meV_per_atom": 52, "magnetic_order": "none"}, "notes_on_the_results": {"notes": ["Every transition is moved up by 0.44 eV, which makes the least direct gap 3.23 eV, as in HSE06. The band gap in HSE06 is 3.13 eV, and without phonons nothing is absorbed between the two.", "The transition across r²SCAN+rVV10's least direct gap, at a point near k = (0.86, 0, −0.69), is weak: its Kane energy 2|p|²/m is 1.00 eV, as a mean over polarisations. The first transition at that point whose mean Kane energy is 1 eV or more lies 0.62 eV higher.", "Some polarisation reaches 1 per μm at 3.23 eV, and at 3.59 eV all of them do, a spread of 0.35 eV. The first polarisation lies at 14° from a and the last along b, 90° apart.", "Up to 10 eV, the mean ε₂, smoothed by 0.1 eV, has a peak of 10 at 5.3 eV.", "Sunlight (AM1.5G) offers 1.2 mA/cm² above the band gap of 3.13 eV, of which a film 500 nm thick on a mirror, with no reflection at its front, absorbs 0.9 by direct transitions. With only the radiative loss of a perfect absorber with that gap, a film's efficiency would be 2.4%.", "Spin–orbit coupling, which is left out, narrows the least direct gap by 0.43 eV, and may move the onsets by as much. A solar cell's efficiency could be far from this one."]}, "run_times": {"this_property": ["HSE06 single point with band energies (7 atoms, 72 k-points, bands at 6 k-points): 16 s on 16 vCPUs (Intel Xeon).", "r²SCAN+rVV10 single point with independent-particle optics (7 atoms, 108 k-points, 75 bands, k·p interpolation between the k-points): 35 s on 4 vCPUs (Intel Xeon).", "r²SCAN+rVV10 single point with independent-particle optics (7 atoms, 108 k-points, 1 k-point for the optics, 15 empty bands): 20 s on 4 vCPUs (Intel Xeon).", "Together these used 7.9 vCPU-minutes."]}}